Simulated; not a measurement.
{"formula": "LiTl3F4", "space_group": "Pmn2_1", "property": "band gap", "method": {"name": "HSE06, without phonons or spin–orbit coupling, but for the values that name the coupling", "program": "dft", "known_error": "In our tests on ten halides of Tl or Pb, HSE06 without spin–orbit coupling missed the measured gap by 0.3 eV on average, either way."}, "notes": ["HSE06's band edges were sought on its k-mesh, at points where the ground state's bands lie at or near their edges, and where its own levels pointed to a narrower gap. So a place that symmetry doesn't fix is usually taken from those bands, and is only rough.", "The change that spin–orbit coupling makes to the gap is from HSE06 made self-consistent with it.", "In our tests on five halides of Tl or Pb, HSE06's gap with the coupling was 0.4 to 1.0 eV narrower than the measured one.", "Coordinates of k are in the reciprocal axes of the conventional cell."], "values": {"band_gap_eV": 3.62, "gap_type": "indirect", "valence_top_at": "Γ", "conduction_bottom_at": "near k = (0, 0.32, 0.18)", "least_direct_gap_eV": 3.83, "least_direct_gap_at": "near k = (0, 0.28, 0)", "band_gap_with_spin_orbit_eV": 3.46, "least_direct_gap_with_spin_orbit_eV": 3.66}, "structure": {"cell": {"a": 8.204, "b": 5.937, "c": 6.355}, "sites": [["Li", "2a", 0, 0.244, 0], ["Tl", "2a", 0, 0.7309, 0.4693], ["Tl", "4b", 0.233, 0.7639, 0.9771], ["F", "2a", 0, 0.5148, 0.1437], ["F", "2a", 0, 0.9818, 0.162], ["F", "4b", 0.1939, 0.2165, 0.8511]], "relaxed_in": "r²SCAN", "starting_structure": "a calculated one from the Alexandria database"}, "ground_state": {"method": "r²SCAN", "program": "dft", "energy_above_hull_meV_per_atom": 46, "band_gap_eV": 3.2, "band_gap_with_spin_orbit_eV": 3.03, "magnetic_order": "none"}, "run_times": {"this_property": ["HSE06 single point with band energies, 2 runs (16 atoms): 24 s (24 k-points, bands at 5 k-points) and 26 s (18 k-points, bands at 3 k-points) on 16 vCPUs (Intel Xeon).", "HSE06+SOC single point with band energies (16 atoms, 18 k-points, bands at 3 k-points): 69 s on 32 vCPUs (Intel Xeon).", "Together these used 50 vCPU-minutes."]}}